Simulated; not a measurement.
{"formula": "Co2VO3(PO4)", "space_group": "Cm", "property": "infrared spectrum", "method": {"name": "r²SCAN+U (U = 2.3 eV on Co and 1 eV on V), from the harmonic vibrations at Γ and the Born charges, with those charges from Berry phases, and with the electronic permittivity in HSE06", "program": "dft", "known_error": "In our tests of r²SCAN on 200 measured infrared and Raman lines of 41 crystals, half of the frequencies were within 1.6% and nine in ten within 7%, soft ones worst, but no intensity was compared with a measurement; none of those tests was on a magnet."}, "notes": ["In our tests HSE06's electronic permittivity was 5% below the measured one in MnO, and 7 to 25% below PBEsol+U's in four oxides.", "By symmetry, the optical modes are 17A′ + 13A″, seen in both Raman and infrared spectra.", "Only a few kinds of bond are examined in naming a mode's motion, so it may also stretch others.", "The lines are at their harmonic, transverse frequencies. Stability away from Γ wasn't calculated. Intensities are areas, averaged over directions and for a mole of the formula as it's written. A relative one has the largest as 100. Brackets give the direction of the field that is absorbed. Only the main shares of the kinetic energy are given.", "The remaining notes are on the crystal's structure and ground state.", "In our tests on oxides, the gap in r²SCAN with a U missed measured ones by 0.5 eV on average, and was about as often too wide as too narrow.", "r²SCAN+U can choose the wrong magnetic order, or give one to a crystal that really has none."], "caution": "Some of these results are doubtful; see the notes after them.", "values": {"infrared_active_lines": 30, "strongest_line_cm-1": 801, "its_intensity_km_per_mol": 1755, "total_intensity_km_per_mol": 11180, "highest_polar_longitudinal_frequency_cm-1": 1155, "lines": [{"frequency_cm-1": 95, "symmetry": "A″ (∥ b)", "relative_intensity": 3, "raman_active": true, "kinetic_energy": "O 57%, Co 39%"}, {"frequency_cm-1": 143, "symmetry": "A′ (⊥ b)", "relative_intensity": 9, "raman_active": true, "kinetic_energy": "Co 63%, O 18%"}, {"frequency_cm-1": 147, "symmetry": "A″ (∥ b)", "relative_intensity": 1, "raman_active": true, "kinetic_energy": "Co 66%, O 26%"}, {"frequency_cm-1": 158, "symmetry": "A″ (∥ b)", "relative_intensity": 2, "raman_active": true, "kinetic_energy": "O 61%, Co 27%"}, {"frequency_cm-1": 172, "symmetry": "A′ (⊥ b)", "relative_intensity": 3, "raman_active": true, "kinetic_energy": "O 63%, Co 31%"}, {"frequency_cm-1": 193, "symmetry": "A″ (∥ b)", "relative_intensity": 0, "raman_active": true, "kinetic_energy": "Co 67%, O 32%"}, {"frequency_cm-1": 204, "symmetry": "A′ (⊥ b)", "relative_intensity": 8, "raman_active": true, "kinetic_energy": "Co 53%, O 39%"}, {"frequency_cm-1": 204, "symmetry": "A″ (∥ b)", "relative_intensity": 2, "raman_active": true, "kinetic_energy": "O 84%"}, {"frequency_cm-1": 234, "symmetry": "A′ (⊥ b)", "relative_intensity": 29, "raman_active": true, "kinetic_energy": "O 47%, Co 29%"}, {"frequency_cm-1": 258, "symmetry": "A″ (∥ b)", "relative_intensity": 13, "raman_active": true, "kinetic_energy": "O 69%, Co 22%"}, {"frequency_cm-1": 292, "symmetry": "A′ (⊥ b)", "relative_intensity": 7, "raman_active": true, "kinetic_energy": "O 63%, Co 20%"}, {"frequency_cm-1": 317, "symmetry": "A′ (⊥ b)", "relative_intensity": 1, "raman_active": true, "kinetic_energy": "O 64%, V 30%"}, {"frequency_cm-1": 329, "symmetry": "A′ (⊥ b)", "relative_intensity": 47, "raman_active": true, "kinetic_energy": "O 64%, V 26%"}, {"frequency_cm-1": 337, "symmetry": "A″ (∥ b)", "relative_intensity": 0, "raman_active": true, "kinetic_energy": "O 66%, V 22%"}, {"frequency_cm-1": 378, "symmetry": "A″ (∥ b)", "relative_intensity": 0, "raman_active": true, "kinetic_energy": "O 84%"}, {"frequency_cm-1": 381, "symmetry": "A′ (⊥ b)", "relative_intensity": 8, "raman_active": true, "kinetic_energy": "O 89%"}, {"frequency_cm-1": 406, "symmetry": "A′ (⊥ b)", "relative_intensity": 11, "raman_active": true, "kinetic_energy": "O 77%"}, {"frequency_cm-1": 416, "symmetry": "A″ (∥ b)", "relative_intensity": 1, "raman_active": true, "kinetic_energy": "O 90%"}, {"frequency_cm-1": 440, "symmetry": "A′ (⊥ b)", "relative_intensity": 10, "raman_active": true, "kinetic_energy": "O 92%"}, {"frequency_cm-1": 482, "symmetry": "A″ (∥ b)", "relative_intensity": 0, "raman_active": true, "kinetic_energy": "O 92%"}, {"frequency_cm-1": 533, "symmetry": "A′ (⊥ b)", "relative_intensity": 4, "raman_active": true, "kinetic_energy": "O 70%, P 29%"}, {"frequency_cm-1": 551, "symmetry": "A″ (∥ b)", "relative_intensity": 8, "raman_active": true, "kinetic_energy": "O 77%, P 22%"}, {"frequency_cm-1": 646, "symmetry": "A′ (⊥ b)", "relative_intensity": 5, "raman_active": true, "kinetic_energy": "O 49%, P 40%"}, {"frequency_cm-1": 785, "symmetry": "A′ (⊥ b)", "relative_intensity": 49, "raman_active": true, "kinetic_energy": "O 89%"}, {"frequency_cm-1": 801, "symmetry": "A′ (⊥ b)", "relative_intensity": 100, "raman_active": true, "kinetic_energy": "O 72%, V 25%"}, {"frequency_cm-1": 810, "symmetry": "A″ (∥ b)", "relative_intensity": 100, "raman_active": true, "kinetic_energy": "O 66%, V 33%"}, {"frequency_cm-1": 948, "symmetry": "A′ (⊥ b)", "relative_intensity": 52, "raman_active": true, "kinetic_energy": "O 70%, P 29%", "motion": "stretches P–O"}, {"frequency_cm-1": 1013, "symmetry": "A′ (⊥ b)", "relative_intensity": 35, "raman_active": true, "kinetic_energy": "O 79%, P 21%", "motion": "stretches P–O"}, {"frequency_cm-1": 1048, "symmetry": "A″ (∥ b)", "relative_intensity": 49, "raman_active": true, "kinetic_energy": "O 59%, P 41%", "motion": "stretches P–O"}, {"frequency_cm-1": 1051, "symmetry": "A′ (⊥ b)", "relative_intensity": 78, "raman_active": true, "kinetic_energy": "O 82%, P 18%", "motion": "stretches P–O"}]}, "structure": {"cell": {"a": 6.364, "b": 8.432, "c": 4.773, "beta": 102.69}, "sites": [["Co", "4b", 0, 0.1906, 0], ["V", "2a", 0.2526, 0, 0.5962], ["P", "2a", 0.722, 0, 0.4071], ["O", "2a", 0.1181, 0, 0.2426], ["O", "2a", 0.5227, 0, 0.5426], ["O", "2a", 0.9134, 0, 0.6725], ["O", "4b", 0.2224, 0.3501, 0.2265], ["O", "4b", 0.2575, 0.171, 0.7883]], "relaxed_in": "r²SCAN+U (U = 2.3 eV on Co and 1 eV on V)", "starting_structure": "a calculated one from the Open Quantum Materials Database"}, "ground_state": {"method": "r²SCAN+U", "program": "dft", "energy_above_hull_meV_per_atom": 9, "magnetic_order": "ferromagnetic", "kind_of_order_is_decided_in_this_method": false}, "notes_on_the_results": {"notes": ["The second strongest line, at 810 cm⁻¹, is 100% as strong as the strongest, so a small error could make them change places.", "The Born charges, as means over directions and each element's atoms, are 2.51 for Co, 4.75 for V, 4.42 for P and −2.03 for O. A line's dipole needn't follow from the mean Born charges, since their principal values run from −5.36 to −0.63 for O.", "The remaining notes are on the crystal's structure and ground state.", "The magnetic order is undecided, since the lowest states are too close to rank with confidence."]}, "run_times": {"this_property": ["r²SCAN+U finite-difference Γ-point phonons with their ground state (11 atoms, 135 k-points, spin-polarised): 7.5 min on 16 vCPUs (Intel Xeon).", "r²SCAN+U single point with Berry-phase polarisation, 39 runs (11 atoms, 6×6×6 k-mesh, spin-polarised): 7 to 44 s each on 16 vCPUs, summing to 16 min.", "HSE06 single point (11 atoms, 36 k-points, spin-polarised): 1.8 min on 16 vCPUs (Intel Xeon).", "HSE06 DFPT permittivity and Born charges with their ground state (11 atoms, 36 k-points, further k-points of its own for the field's response, spin-polarised): 8.7 min on 16 vCPUs (Intel Xeon).", "Together these used 9.0 vCPU-hours."]}}